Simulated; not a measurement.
{"formula": "KZn2(BO3)Br2", "space_group": "R32", "property": "band gap under pressure", "method": {"name": "r²SCAN, from cells of slightly less and more volume with the shape and atoms relaxed, at 0 K", "program": "dft", "known_error": "In our tests of r²SCAN on nine mostly stiff crystals without moments, the gap's dE/d ln V was on average 1.0 eV from the measured one and its dE/dP 7 meV per GPa, though a soft crystal's error per GPa can be many times that."}, "notes": ["The remaining notes are on the crystal's structure and ground state.", "The gap in r²SCAN is typically 20 to 30% too narrow, by our tests."], "structure": {"cell": {"a": 4.967, "c": 28.367}, "sites": [["K", "3a", 0, 0, 0], ["Zn", "6c", 0, 0, 0.1917], ["B", "3b", 0, 0, 0.5], ["O", "9e", 0.7234, 0, 0.5], ["Br", "6c", 0, 0, 0.2763]], "relaxed_in": "r²SCAN", "starting_structure": "a calculated one from the Open Quantum Materials Database"}, "values": {"gap_slope_with_pressure_meV_per_GPa": 61.4, "gap_slope_with_log_volume_eV": -1.8, "least_direct_gap_slope_with_log_volume_eV": -1.81, "hydrostatic_bulk_modulus_GPa": 29.3}, "ground_state": {"method": "r²SCAN", "program": "dft", "energy_above_hull_meV_per_atom": 0, "band_gap_eV": 4.3, "magnetic_order": "none"}, "notes_on_the_results": {"notes": ["With 2% less and more volume (steps of 0.02 in ln V), and the shape and atoms relaxed, the pressure changes by +0.61 and −0.56 GPa, which is a bulk modulus of 29.3 GPa. Each 1% of volume changes a by 0.11% and c by 0.79%.", "The r²SCAN gap changes by +35 meV when squeezed and by −36 meV when stretched, so dE/d ln V is −1.80 eV and dE/dP is 61.4 meV per GPa.", "The least direct gap changes by +34 meV when squeezed and by −39 meV when stretched, so its dE/d ln V is −1.81 eV and its dE/dP is 62.0 meV per GPa."]}, "run_times": {"this_property": ["r²SCAN relaxation in a fixed cell, 5 runs (9 atoms, 242 k-points): from 8 s (2 steps) to 17 s (4 steps) on 16 vCPUs (AMD EPYC), summing to 60 s.", "r²SCAN single point with band energies, 3 runs (9 atoms, 49 k-points): from 11 s (bands at 28 k-points) to 12 s (bands at 27 k-points) on 4 vCPUs (AMD EPYC), summing to 34 s.", "Together these used 18 vCPU-minutes."]}}